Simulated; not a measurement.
{"formula": "RuSi", "space_group": "P2_1/c", "property": "plasma frequency and Fermi velocity", "method": {"name": "r²SCAN", "program": "The DFT code and BoltzTraP2 26.3.1", "known_error": "In our tests on 28 metals, its plasma frequencies missed the measured ones by 13% in the median and were mostly too high, most of all in the magnets Fe and FeSn, at 1.7 and 2.6 times the measured."}, "notes": ["BoltzTraP2 interpolated the bands from 1507 irreducible k-points. The sums over the Fermi surface are at 300 K, without spin–orbit coupling. The plasma frequency is Drude's, unscreened. All electrons are taken to have one mean free path λ, which isn't calculated. Correlations that make electrons heavier are left out."], "structure": {"cell": {"a": 4.588, "b": 4.633, "c": 5.408, "beta": 116.04}, "sites": [["Ru", "4e", 0.1914, 0.1475, 0.3887], ["Si", "4e", 0.3008, 0.6517, 0.5637]], "relaxed_in": "r²SCAN", "starting_structure": "a calculated one from the Alexandria database"}, "values": {"plasma_frequency_eV": 3.29, "rms_fermi_velocity_1e5_m_per_s": 3.4, "resistivity_times_mean_free_path_1e-16_ohm_m2": 16.9, "lowest_plasma_frequency_eV": 2.25, "highest_plasma_frequency_eV": 4.06, "resistivity_times_mean_free_path_along_best_axis_1e-16_ohm_m2": 11.9, "resistivity_times_mean_free_path_along_worst_axis_1e-16_ohm_m2": 33.8}, "ground_state": {"method": "r²SCAN", "program": "dft", "energy_above_hull_meV_per_atom": 77, "magnetic_order": "none"}, "notes_on_the_results": {"notes": ["The plasma frequency is 4.06 eV along b, 3.30 at 10° from c and 2.25 at 10° from the normal to the bc plane, with a root mean square of 3.29. On their own k-mesh, these sums have 0.46 states per eV and atom at the Fermi level.", "The resistivity times λ is 11.9 × 10⁻¹⁶ Ω m² along b, 15.5 at 3° from c and 33.8 at 3° from the normal to the bc plane, with a harmonic mean of 16.9.", "The remaining notes are on the crystal's structure and ground state.", "The crystal lies 77 meV per atom above another structure of this formula, one from the Materials Project in space group P2_13."]}, "run_times": {"this_property": ["r²SCAN single point with band energies, 5 runs (8 atoms, 440 k-points): from 9 s (bands at 216 k-points) to 17 s (bands at 1,507 k-points) on 16 vCPUs (AMD EPYC), summing to 59 s.", "BoltzTraP2, band interpolation and Boltzmann transport, 3 runs (8 atoms, 6 bands): from 6 s (216 irreducible k-points) to 16 s (1,507 irreducible k-points) on 4 vCPUs (AMD EPYC), summing to 28 s.", "Together these used 18 vCPU-minutes."]}}